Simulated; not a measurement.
{"formula": "La4FeSb2S10", "space_group": "Pbcm", "property": "a calculation that gave no result", "of": "relaxed structure and ground state", "method": {"name": "PBEsol", "program": "VASP 6.6.1", "in_general": "The crystal is relaxed with density functional theory in VASP, a plane-wave PAW code, using PBEsol, a GGA functional, with spin. DFT starts from a learned potential's guess (PET-MAD or PET-OMat) where that lies near the starting structure, and from the starting structure too where the guess goes far. A few collinear magnetic orders are tried wherever a moment survives, and the relaxation keeps the starting symmetry unless such an order lowers it. All this is at 0 K, for perfectly ordered crystals, without zero-point energy, spin–orbit coupling, a Hubbard U or long-range dispersion forces. VASP gives the energies, forces and stresses, and our own optimiser moves the atoms and the cell, with the stress corrected for the finite cutoff."}, "notes": ["Its times may leave out other runs that it had begun."], "structure": {"relaxed_in": null, "starting_structure": "a measured one from the Crystallography Open Database", "before_relaxation": {"space_group": "Pbcm", "cell": {"a": 15.066, "b": 7.59, "c": 13.341}, "sites": [["La", "4c", 0.1226, 0.25, 0], ["La", "4c", 0.627, 0.25, 0], ["La", "4d", 0.1897, 0.6206, 0.25], ["La", "4d", 0.4372, 0.377, 0.25], ["Fe", "4c", 0.3756, 0.25, 0], ["Sb", "4d", 0.0354, 0.9549, 0.25], ["Sb", "4d", 0.2842, 0.0488, 0.25], ["S", "4d", 0.125, 0.2397, 0.25], ["S", "4d", 0.3734, 0.7597, 0.25], ["S", "8e", 0.0436, 0.5775, 0.1047], ["S", "8e", 0.2082, 0.5843, 0.6052], ["S", "8e", 0.2897, 0.0763, 0.6024], ["S", "8e", 0.4647, 0.0863, 0.1049]]}}, "notes_on_the_results": {"notes": ["It was stopped before it finished."]}, "run_times": {"this_calculation": ["The learned potential PET-OMat, first guess at the structure, which DFT may not use (68 atoms): 11 s on 4 vCPUs (AMD EPYC).", "VASP, PBEsol single point, 8 runs (68 atoms): from 42 min (12 k-points, light settings) to 9.5 h (16 k-points, spin-polarised) on 32 vCPUs, summing to 25 h.", "The learned potential PET-OMat, finite-difference Hessian to precondition DFT's relaxation (68 atoms): 16 s on 4 vCPUs (Intel Xeon).", "VASP, PBEsol relaxation (68 atoms, 12 k-points, spin-polarised, 4 steps): 7.4 h on 32 vCPUs (Intel Xeon).", "VASP, PBEsol single point, unfinished (68 atoms, 16 k-points, spin-polarised): 10 h on 32 vCPUs (Intel Xeon).", "Together these used 1345 vCPU-hours."]}}